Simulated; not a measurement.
{"material": "amorphous Si₀.₆Sn₀.₄O₂ on GaN", "family": "amorphous insulators on GaN and silicon carbide", "design": {"channel": "GaN", "host": "Si", "guest": "Sn", "share": 0.4, "nitrogen": 0}, "what": "one cell of amorphous Si₀.₆Sn₀.₄O₂", "formula": "Sn15O76Si23", "method": "Quenched from the melt with the learned potential PET-MAD, which also gave the vibrations, and relaxed with its cell in r²SCAN (our DFT code). The gap with vibrations is from one snapshot, so its difference from the gap at rest is noisy. A gap is at Γ. It passes over one filled level for every 20 anions, and up to as many empty ones that are spread over fewer than ten atoms. The optical permittivity is from r²SCAN in VASP.", "check_against_measurements": {"summary": "Barriers for holes were compared with 18 photoemission values from three groups, mostly of simple oxides on GaN. A change of insulator within one group's values was 0.63 eV off, against 1.03 eV for predicting no change, but among the metal oxides alone it was hardly better than predicting no change. Barriers for electrons failed the same check (1.6 eV off, no better than no change), and oxynitrides, the interface's own dipole and the other properties are unchecked.", "properties": {"barrier for holes": {"bar": "missed, with an error in a change of 0.63 eV, where 0.5 was allowed and predicting no change gives 1.03", "least_change_taken_as_resolved": "0.65 eV"}}, "failed": {"barrier for electrons": "an error in a change of 1.63 eV, against a bar of 0.50 and 1.60 for predicting no change"}}, "known_limit": "Against 12 measured cases on GaN and SiC, ten of this method's conduction edges were within about 0.8 eV, as often high as low. MgO's was about 3 eV too low, and that of an oxide of Al and Ti 1.5 eV too high. So a change in the barrier for electrons between insulators was no better than predicting none.", "caveats": ["By our own rule, a cell is partly crystallised if its cations' strongest Bragg peak is over half a perfect crystal's. Glassy ones have 0.15 to 0.4 of it, and some lie between.", "The hybrid's gaps of these glasses can miss those of real films by about 2 eV either way. Silica's is 9.9 eV against a measured 8.9 (Afanas'ev and Stesmans, 2000), and MgO's barriers on GaN are 2.3 eV for holes and 0.1 for electrons, against a measured 1.2 and 2.8 (Supardan and colleagues, 2019)."], "quench_ps": 14.4, "partly_crystallised": false, "density_g_cm3": 3.6, "optical_permittivity_zz": 2.675, "gap_ev": {"r2scan": 3.063, "hse06": 4.223, "dielectric_dependent_pbe0": 6.251, "dielectric_dependent_pbe0_with_vibrations": 5.85}, "cations": {"Si": {"anions_around": 4.0, "median_bond_angstrom": 1.62}, "Sn": {"anions_around": 4.8, "median_bond_angstrom": 1.981}}, "largest_force_left_ev_angstrom": 0.058, "structure_from_learned_potential": {"lattice_angstrom": [[12.2, 0.0, 0.0], [0.0, 12.2, 0.0], [0.0, 0.0, 12.2]], "sites_fractional": [["O", 0.8624, 0.7475, 0.3094], ["Si", 0.1191, 0.1725, 0.0661], ["O", 0.5975, 0.7946, 0.3593], ["O", 0.8151, 0.2735, 0.0087], ["Si", 0.8725, 0.1604, 0.0529], ["O", 0.8682, 0.5392, 0.7434], ["O", 0.2307, 0.8398, 0.5164], ["O", 0.0728, 0.6882, 0.8596], ["Sn", 0.224, 0.4164, 0.906], ["O", 0.9383, 0.6418, 0.0195], ["O", 0.5815, 0.1672, 0.1219], ["Si", 0.4239, 0.4758, 0.0866], ["O", 0.1872, 0.4902, 0.7708], ["Sn", 0.7226, 0.5907, 0.8042], ["O", 0.0821, 0.2741, 0.3612], ["O", 0.8791, 0.449, 0.1762], ["Si", 0.0621, 0.6193, 0.9773], ["Sn", 0.8107, 0.318, 0.2357], ["O", 0.4011, 0.1381, 0.9783], ["Sn", 0.9093, 0.3999, 0.6473], ["O", 0.2283, 0.4393, 0.5688], ["O", 0.2105, 0.9583, 0.3141], ["O", 0.6539, 0.3377, 0.236], ["O", 0.4997, 0.5429, 0.0011], ["O", 0.3356, 0.0331, 0.5919], ["Sn", 0.7365, 0.9824, 0.6229], ["O", 0.8257, 0.7355, 0.7806], ["O", 0.032, 0.5236, 0.6235], ["Sn", 0.5196, 0.7833, 0.5062], ["O", 0.4527, 0.9024, 0.9981], ["O", 0.3013, 0.4566, 0.0391], ["Sn", 0.8179, 0.5585, 0.0823], ["O", 0.764, 0.4964, 0.9434], ["O", 0.9929, 0.2988, 0.5567], ["O", 0.4421, 0.5015, 0.5647], ["O", 0.0285, 0.7625, 0.5783], ["O", 0.3321, 0.3098, 0.8478], ["Si", 0.732, 0.5614, 0.5343], ["Sn", 0.9327, 0.6652, 0.658], ["O", 0.8655, 0.1761, 0.185], ["O", 0.0275, 0.8177, 0.1834], ["Si", 0.0962, 0.8206, 0.8395], ["Si", 0.4781, 0.6111, 0.888], ["O", 0.3703, 0.3354, 0.4511], ["Si", 0.2566, 0.9836, 0.1938], ["Si", 0.761, 0.9401, 0.0608], ["O", 0.5944, 0.6711, 0.8569], ["O", 0.2366, 0.8655, 0.1306], ["O", 0.4418, 0.5222, 0.7961], ["O", 0.382, 0.0219, 0.1898], ["O", 0.3757, 0.6938, 0.9001], ["Si", 0.5894, 0.1831, 0.7131], ["O", 0.2063, 0.6496, 0.6225], ["O", 0.1926, 0.7032, 0.2671], ["Sn", 0.4955, 0.0379, 0.0739], ["Si", 0.1675, 0.5252, 0.6474], ["O", 0.495, 0.0911, 0.7303], ["O", 0.1585, 0.8339, 0.7239], ["O", 0.6789, 0.5749, 0.4138], ["Si", 0.34, 0.4544, 0.4964], ["Si", 0.8429, 0.8573, 0.843], ["O", 0.6227, 0.8802, 0.5856], ["Si", 0.3749, 0.0332, 0.7162], ["Si", 0.5462, 0.2726, 0.1918], ["O", 0.4022, 0.5502, 0.1945], ["O", 0.0799, 0.0199, 0.512], ["O", 0.2746, 0.2998, 0.265], ["O", 0.8794, 0.3097, 0.7748], ["O", 0.7039, 0.6391, 0.1585], ["O", 0.6458, 0.2113, 0.8312], ["O", 0.9996, 0.1448, 0.0156], ["O", 0.3055, 0.1342, 0.4023], ["Sn", 0.7098, 0.6962, 0.3087], ["Si", 0.9198, 0.8536, 0.2528], ["O", 0.7845, 0.95, 0.7722], ["O", 0.6356, 0.9501, 0.0923], ["O", 0.1823, 0.8717, 0.9247], ["O", 0.8698, 0.9616, 0.539], ["O", 0.4733, 0.2345, 0.2957], ["Si", 0.3559, 0.2437, 0.3565], ["O", 0.8324, 0.9059, 0.1678], ["Si", 0.9697, 0.2606, 0.4319], ["Si", 0.3128, 0.1864, 0.8968], ["O", 0.194, 0.2178, 0.9625], ["Si", 0.1491, 0.7704, 0.1619], ["O", 0.1784, 0.073, 0.1275], ["Si", 0.1454, 0.3278, 0.2581], ["O", 0.1457, 0.6803, 0.062], ["O", 0.0987, 0.2771, 0.145], ["O", 0.8746, 0.3353, 0.3791], ["O", 0.4817, 0.361, 0.1154], ["Sn", 0.7516, 0.3274, 0.8713], ["O", 0.6825, 0.1325, 0.6307], ["O", 0.315, 0.5494, 0.4098], ["Sn", 0.3416, 0.8508, 0.903], ["O", 0.0896, 0.4908, 0.9645], ["O", 0.5354, 0.2901, 0.6553], ["O", 0.1335, 0.4599, 0.2538], ["O", 0.8189, 0.6613, 0.5458], ["Sn", 0.53, 0.4472, 0.6841], ["O", 0.8085, 0.0541, 0.0102], ["O", 0.9568, 0.941, 0.3441], ["Si", 0.1606, 0.7746, 0.6041], ["O", 0.6603, 0.4353, 0.7856], ["O", 0.9248, 0.1365, 0.4264], ["Si", 0.9609, 0.0123, 0.4563], ["O", 0.6431, 0.5792, 0.6379], ["O", 0.3841, 0.908, 0.7597], ["O", 0.9757, 0.8768, 0.8446], ["Sn", 0.2348, 0.0013, 0.4684], ["O", 0.7845, 0.4417, 0.5536], ["O", 0.7894, 0.8494, 0.9638], ["Sn", 0.2583, 0.5596, 0.2635], ["O", 0.29, 0.1018, 0.7962]]}, "structure_after_r2scan": {"lattice_angstrom": [[11.863, -0.34, 0.603], [-0.34, 11.624, 0.176], [0.603, 0.176, 12.23]], "sites_fractional": [["O", 0.863, 0.7285, 0.3094], ["Si", 0.1363, 0.2032, 0.0645], ["O", 0.5908, 0.715, 0.4114], ["O", 0.8236, 0.2749, 0.0128], ["Si", 0.8843, 0.1646, 0.0556], ["O", 0.8449, 0.519, 0.7512], ["O", 0.2442, 0.844, 0.5048], ["O", 0.0724, 0.695, 0.8549], ["Sn", 0.2516, 0.4435, 0.8917], ["O", 0.9263, 0.628, 0.0119], ["O", 0.6007, 0.2324, 0.06], ["Si", 0.4337, 0.512, 0.0794], ["O", 0.1842, 0.4495, 0.7533], ["Sn", 0.7064, 0.5747, 0.8368], ["O", 0.0989, 0.2423, 0.3754], ["O", 0.9192, 0.4548, 0.1812], ["Si", 0.0599, 0.6238, 0.9747], ["Sn", 0.8462, 0.3153, 0.2525], ["O", 0.4115, 0.184, 0.974], ["Sn", 0.9065, 0.3691, 0.6737], ["O", 0.2306, 0.4496, 0.5438], ["O", 0.2085, 0.9884, 0.3038], ["O", 0.7012, 0.3665, 0.2012], ["O", 0.516, 0.5864, 0.9842], ["O", 0.2696, 0.0583, 0.6102], ["Sn", 0.7105, 0.9473, 0.6338], ["O", 0.8162, 0.7238, 0.7883], ["O", 0.0272, 0.5094, 0.6328], ["Sn", 0.5553, 0.677, 0.5665], ["O", 0.4647, 0.9466, 0.9491], ["O", 0.3326, 0.447, 0.0233], ["Sn", 0.8116, 0.5244, 0.0953], ["O", 0.736, 0.476, 0.9667], ["O", 0.0012, 0.2784, 0.574], ["O", 0.4375, 0.5293, 0.5801], ["O", 0.0318, 0.7494, 0.5673], ["O", 0.3642, 0.3234, 0.807], ["Si", 0.7443, 0.5066, 0.5354], ["Sn", 0.9231, 0.6508, 0.6572], ["O", 0.8668, 0.1655, 0.1907], ["O", 0.019, 0.8417, 0.1671], ["Si", 0.0823, 0.8356, 0.8334], ["Si", 0.4647, 0.6418, 0.8773], ["O", 0.4061, 0.3635, 0.4324], ["Si", 0.265, 0.0062, 0.1808], ["Si", 0.7529, 0.9378, 0.0672], ["O", 0.5831, 0.6776, 0.801], ["O", 0.2452, 0.8818, 0.1159], ["O", 0.4043, 0.5392, 0.8064], ["O", 0.3972, 0.0436, 0.1725], ["O", 0.3625, 0.7193, 0.9107], ["Si", 0.5843, 0.171, 0.699], ["O", 0.2077, 0.6533, 0.6333], ["O", 0.166, 0.7216, 0.2665], ["Sn", 0.5069, 0.0723, 0.0429], ["Si", 0.1656, 0.5177, 0.6431], ["O", 0.4723, 0.0886, 0.693], ["O", 0.1368, 0.8543, 0.7089], ["O", 0.7064, 0.5027, 0.4122], ["Si", 0.3567, 0.4784, 0.4839], ["Si", 0.8235, 0.8514, 0.8499], ["O", 0.5858, 0.8306, 0.6173], ["Si", 0.3433, 0.034, 0.7077], ["Si", 0.5787, 0.3141, 0.1682], ["O", 0.3837, 0.6031, 0.165], ["O", 0.0647, 0.0001, 0.5016], ["O", 0.3001, 0.292, 0.2672], ["O", 0.8411, 0.2759, 0.7963], ["O", 0.6975, 0.6172, 0.1712], ["O", 0.6131, 0.1829, 0.8273], ["O", 0.0185, 0.1714, 0.0178], ["O", 0.3531, 0.1349, 0.4133], ["Sn", 0.7149, 0.6481, 0.3228], ["Si", 0.9039, 0.8517, 0.2483], ["O", 0.7561, 0.9387, 0.7813], ["O", 0.6295, 0.9834, 0.0951], ["O", 0.1595, 0.8941, 0.9194], ["O", 0.8467, 0.9154, 0.5422], ["O", 0.5117, 0.246, 0.2736], ["Si", 0.3914, 0.2532, 0.3505], ["O", 0.8022, 0.8896, 0.1777], ["Si", 0.9773, 0.2438, 0.4517], ["Si", 0.3279, 0.2071, 0.886], ["O", 0.2129, 0.2631, 0.9523], ["Si", 0.1398, 0.7852, 0.1524], ["O", 0.1986, 0.0945, 0.1057], ["Si", 0.1686, 0.3219, 0.2771], ["O", 0.138, 0.6913, 0.0579], ["O", 0.1188, 0.2941, 0.1609], ["O", 0.903, 0.3362, 0.3921], ["O", 0.5109, 0.4231, 0.1353], ["Sn", 0.7088, 0.2971, 0.9052], ["O", 0.6827, 0.1093, 0.6229], ["O", 0.3546, 0.5869, 0.4], ["Sn", 0.3241, 0.8819, 0.9086], ["O", 0.1087, 0.4986, 0.9616], ["O", 0.5587, 0.2933, 0.6394], ["O", 0.1576, 0.4571, 0.2995], ["O", 0.8238, 0.6245, 0.54], ["Sn", 0.4964, 0.4215, 0.7166], ["O", 0.8355, 0.0445, 0.012], ["O", 0.9332, 0.9428, 0.338], ["Si", 0.1609, 0.7797, 0.6004], ["O", 0.6155, 0.4226, 0.8236], ["O", 0.9028, 0.1235, 0.4509], ["Si", 0.9418, 0.9917, 0.4591], ["O", 0.6351, 0.5427, 0.6274], ["O", 0.3523, 0.9015, 0.7473], ["O", 0.9572, 0.885, 0.8464], ["Sn", 0.231, 0.0119, 0.4622], ["O", 0.7859, 0.389, 0.5781], ["O", 0.7624, 0.8377, 0.9743], ["Sn", 0.2595, 0.5937, 0.2792], ["O", 0.287, 0.0979, 0.8198]]}, "run_times": ["r²SCAN and HSE06 on the channel's crystal in our DFT code (4 atoms): 11 s on 16 vCPUs (Intel Xeon).", "melt, quench and vibrations of the glass with PET-MAD, 6 runs (114 atoms): 1,793 to 2,736 s each on 4 vCPUs (AMD EPYC).", "r²SCAN relaxation of the glass in our DFT code, 6 runs (114 atoms): 236 to 503 s each on 16 vCPUs (AMD EPYC).", "levels of the glass in our DFT code, once with HSE06 and twice with dielectric-dependent PBE0, 6 runs (114 atoms): 287 to 449 s each on 16 vCPUs (AMD EPYC).", "melt and quench of the insulator on the channel with PET-MAD, 10 runs (297 atoms): 664 to 1,768 s each on 16 vCPUs (AMD EPYC, Intel Xeon).", "r²SCAN relaxation of the stack in our DFT code, 10 runs (387 atoms): 360 to 1,059 s each on 16 vCPUs (AMD EPYC, Intel Xeon)."]}